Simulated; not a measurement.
{"formula": "Mg8Sn3Si", "space_group": "Pm-3m", "property": "effective masses", "method": {"name": "r²SCAN without spin–orbit coupling or phonons, as the bare bands' conductivity masses, averaged over each edge's carriers at 300 K", "program": "The DFT code and BoltzTraP2 26.3.1"}, "notes": ["The distance to the next band is the least at one k-point, among the states within 0.1 eV of the edge.", "Spin–orbit coupling on its heavy atoms can change the masses markedly.", "Spin–orbit coupling splits a degenerate valence top, and in our tests on nine cubic crystals made the holes' density-of-states mass 1.8 times lighter.", "The remaining notes are on the crystal's structure and ground state.", "The ground state's two gaps alone don't show whether spin–orbit coupling has inverted the bands.", "With spin–orbit coupling a gap in r²SCAN is usually too narrow, unless the bands are inverted, so it needn't be nearer the real one than the gap without."], "caution": "Some of these results are doubtful; see the notes after them.", "structure": {"cell": {"a": 6.656}, "sites": [["Mg", "8g", 0.2445, 0.2445, 0.2445], ["Sn", "3c", 0, 0.5, 0.5], ["Si", "1a", 0, 0, 0]], "relaxed_in": "r²SCAN", "starting_structure": "a calculated one from the Alexandria database"}, "values": {"electron_mass_mₑ": 0.34, "electron_density_of_states_mass_mₑ": 1.1, "effective_density_of_conduction_states_at_300_K_per_cm3": 2.7e+19, "conduction_bottom_at": "Γ", "distance_to_the_next_conduction_band_eV": 0.0, "hole_mass_mₑ": 0.31, "hole_density_of_states_mass_mₑ": 1.3, "effective_density_of_valence_states_at_300_K_per_cm3": 3.9e+19, "valence_top_at": "Γ", "distance_to_the_next_valence_band_eV": 0.0}, "ground_state": {"method": "r²SCAN", "program": "dft", "energy_above_hull_meV_per_atom": 14, "magnetic_order": "none"}, "notes_on_the_results": {"notes": ["Two bands meet at the conduction bottom, to within 5 meV.", "Three bands meet at the valence top, to within 5 meV.", "Spin–orbit coupling may invert these bands, which would make these masses false.", "The remaining notes are on the crystal's structure and ground state.", "In r²SCAN, a gap as narrow as this crystal's is often half the real one, or less."], "on_the_method": {"known_error": "Spin–orbit coupling takes much of this crystal's gap, so these masses can be far off, which our tests don't cover."}}, "run_times": {"this_property": ["r²SCAN single point with band energies, 2 runs (12 atoms, 5×5×5 k-mesh): 7 s (bands at 1 k-point) and 11 s (bands at 19 k-points) on 4 vCPUs (AMD EPYC).", "r²SCAN single point with band energies, 5 runs (12 atoms, 5×5×5 k-mesh): from 7 s to 14 s (both of those: bands at 320 k-points) on 16 vCPUs (AMD EPYC), summing to 51 s.", "BoltzTraP2, band interpolation and Boltzmann transport (12 atoms, 9 bands, 512 irreducible k-points): 9 s on 4 vCPUs (Intel Xeon).", "Together these used 15 vCPU-minutes."]}}